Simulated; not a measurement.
{"formula": "Bi2(SO4)3", "space_group": "C2/c", "property": "band gap", "method": {"name": "HSE06, without phonons or spin–orbit coupling, but for the values that name the coupling", "program": "dft", "known_error": "In our tests on 56 compounds of Tl, Pb or Bi, HSE06 without spin–orbit coupling missed the measured gap by 0.5 eV on average, and was usually too wide."}, "notes": ["HSE06's band edges were sought on its k-mesh, at points where the ground state's bands lie at or near their edges, and where its own levels pointed to a narrower gap. So a place that symmetry doesn't fix is usually taken from those bands, and is only rough.", "The change that spin–orbit coupling makes to the gap is from HSE06 made self-consistent with it.", "In our tests on 16 gaps under 4 eV, HSE06 with the coupling was 0.2 eV narrower than measured on average, and it can be 1 eV narrower in an ionic crystal.", "Coordinates of k are in the reciprocal axes of the conventional cell."], "caution": "The crystal's structure or ground state is in some doubt; see the notes after the results.", "structure": {"cell": {"a": 17.426, "b": 6.807, "c": 8.354, "beta": 101.53}, "sites": [["Bi", "8f", 0.1498, 0.1051, 0.0527], ["S", "4e", 0, 0.9295, 0.25], ["S", "8f", 0.189, 0.4088, 0.6937], ["O", "8f", 0.0214, 0.1906, 0.8993], ["O", "8f", 0.0693, 0.0559, 0.2439], ["O", "8f", 0.1425, 0.409, 0.166], ["O", "8f", 0.1517, 0.2544, 0.5847], ["O", "8f", 0.1982, 0.3522, 0.8698], ["O", "8f", 0.2285, 0.056, 0.3261]], "relaxed_in": "r²SCAN", "starting_structure": "a calculated one from the Materials Project"}, "values": {"band_gap_eV": 6.02, "gap_type": "indirect, but nearly direct", "valence_top_at": "near k = (0, 0.29, 0)", "conduction_bottom_at": "zone-boundary point k = (0.5, 0.5, 0)", "least_direct_gap_eV": 6.04, "least_direct_gap_at": "near k = (0, 0.35, 0)", "band_gap_with_spin_orbit_eV": 4.87, "least_direct_gap_with_spin_orbit_eV": 4.88}, "ground_state": {"method": "r²SCAN", "program": "dft", "energy_above_hull_meV_per_atom": 0, "band_gap_eV": 5.03, "band_gap_with_spin_orbit_eV": 3.91, "magnetic_order": "none"}, "notes_on_the_results": {"notes": ["At their nearest, the two edges' k-points lie 0.27 Å⁻¹ apart.", "The remaining notes are on the crystal's structure and ground state.", "Learned potentials relaxed some other structures of this formula and put them higher, and DFT didn't calculate them, so one may still be lower."]}, "run_times": {"this_property": ["HSE06 single point with band energies, 2 runs (34 atoms, bands at 4 k-points): 99 s (9 k-points) and 2.2 min (15 k-points) on 16 vCPUs (AMD EPYC).", "HSE06+SOC single point with band energies (34 atoms, 9 k-points, bands at 4 k-points): 6.2 min on 32 vCPUs (AMD EPYC).", "Together these used 4.4 vCPU-hours."]}}